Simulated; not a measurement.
{"formula": "SrSnTeO6", "space_group": "P312", "property": "phonon spectrum", "method": {"name": "harmonic phonons by finite displacements in r²SCAN", "program": "The DFT code for the forces and phonopy 4.13 for the interpolation, with our own scripts for the force constants and sums", "known_error": "In our tests of r²SCAN on insulators without moments, the highest optical frequency at Γ, without any longitudinal shift, was typically 1.3% from the measured one (91 crystals) and the entropy at 298 K 1.2% (62), with nine in ten within about 6 and 4%, but one soft polar mode was 30% too low."}, "notes": ["The force constants are from frozen waves at 4 distinct wavevectors, on a superlattice that is at least 10 Å across.", "The LO–TO splitting is from Born charges and ε∞ found by perturbation theory with r²SCAN.", "The optical frequencies at Γ are without the shift of the longitudinal modes.", "The sums over the modes are given whether or not the crystal survives to each temperature, and leave out anharmonicity and thermal expansion.", "An instability between the calculated wavevectors could be missed, as could a weak one to a uniform strain.", "The Debye temperature is that of a Debye spectrum with the same mean frequency, and can lie far from the usual one, which rests on the sound waves.", "The dispersion's lines are in the reciprocal axes of the conventional cell, and run from Γ up to the wave that doubles the primitive cell. A point with * is interpolated, which is least sure for the lowest branches, and can make a real mode imaginary. At ζ = 0 the longitudinal modes have their shift for that direction.", "The values leave out spin–orbit coupling.", "The remaining notes are on the crystal's structure and ground state.", "The gap in r²SCAN is typically 20 to 30% too narrow, by our tests."], "values": {"has_imaginary_modes": false, "highest_frequency_cm-1": 708, "optical_frequencies_at_gamma_cm-1": [127, 127, 131, 146, 210, 210, 268, 288, 288, 308, 326, 326, 469, 469, 527, 527, 547, 568, 568, 621, 627, 663, 663, 686], "highest_longitudinal_frequency_at_gamma_cm-1": 708, "frequencies_at_zone_boundary_cm-1": {"L": [52, 74, 113, 116, 131, 142, 186, 205, 213, 238, 261, 262, 277, 345, 375, 473, 496, 523, 558, 572, 594, 602, 623, 638, 659, 675, 689], "A": [63, 63, 93, 111, 111, 146, 182, 197, 197, 274, 288, 288, 294, 332, 332, 465, 465, 533, 533, 573, 573, 581, 626, 658, 658, 685, 696], "M": [65, 83, 108, 111, 120, 142, 194, 207, 221, 243, 250, 274, 280, 339, 366, 483, 496, 521, 532, 589, 594, 605, 614, 639, 659, 691, 691]}, "dispersion_cm-1": {"(ζ, 0, 0)": {"ζ = 0": [0, 0, 0, 127, 131, 141, 146, 210, 212, 268, 288, 307, 308, 326, 348, 469, 476, 527, 547, 567, 568, 621, 627, 639, 663, 686, 708], "ζ = 1/4*": [42, 59, 107, 111, 132, 134, 145, 207, 216, 259, 282, 287, 294, 332, 357, 480, 483, 525, 539, 576, 578, 616, 623, 638, 661, 686, 702], "ζ = 1/2": [65, 83, 108, 111, 120, 142, 194, 207, 221, 243, 250, 274, 280, 339, 366, 483, 496, 521, 532, 589, 594, 605, 614, 639, 659, 691, 691]}, "(ζ, ζ, 0)": {"ζ = 0": [0, 0, 0, 127, 131, 141, 146, 210, 212, 268, 288, 307, 308, 326, 348, 469, 476, 527, 547, 567, 568, 621, 627, 639, 663, 686, 708], "ζ = 1/3*": [89, 89, 109, 117, 118, 138, 190, 203, 206, 251, 255, 278, 285, 318, 373, 479, 505, 522, 530, 594, 596, 604, 611, 639, 672, 676, 692], "ζ = 1/2": [65, 83, 108, 111, 120, 142, 194, 207, 221, 243, 250, 274, 280, 339, 366, 483, 496, 521, 532, 589, 594, 605, 614, 639, 659, 691, 691]}, "(0, 0, ζ)": {"ζ = 0": [0, 0, 0, 127, 127, 138, 183, 210, 210, 270, 288, 288, 308, 326, 326, 469, 469, 527, 527, 568, 568, 577, 627, 663, 663, 686, 697], "ζ = 1/4*": [40, 42, 63, 120, 122, 142, 184, 200, 206, 270, 285, 291, 302, 328, 330, 466, 469, 530, 531, 568, 572, 579, 626, 659, 661, 685, 696], "ζ = 1/2": [63, 63, 93, 111, 111, 146, 182, 197, 197, 274, 288, 288, 294, 332, 332, 465, 465, 533, 533, 573, 573, 581, 626, 658, 658, 685, 696]}}, "density_of_states": {"bin_width_cm-1": 40, "percent_of_modes": [0, 5, 9, 8, 3, 7, 9, 5, 5, 3, 0, 4, 3, 7, 9, 8, 6, 6]}, "mean_frequency_cm-1": 374, "mean_frequency_by_element_cm-1": {"Sr": 127, "Sn": 212, "Te": 257, "O": 461}, "debye_temperature_of_the_mean_frequency_K": 717, "widest_gap_cm-1": 82, "branch_groups": [{"branches": 9, "range_cm-1": [0, 222], "kinetic_energy_percent": {"Sr": 32, "O": 30, "Sn": 21, "Te": 17}}, {"branches": 4, "range_cm-1": [232, 308], "kinetic_energy_percent": {"O": 65, "Sn": 18, "Te": 14}}, {"branches": 2, "range_cm-1": [318, 383], "kinetic_energy_percent": {"O": 75, "Te": 18}}, {"branches": 2, "range_cm-1": [465, 505], "kinetic_energy_percent": {"O": 93}}, {"branches": 10, "range_cm-1": [521, 708], "kinetic_energy_percent": {"O": 93}}], "zero_point_energy_meV_per_atom": 69.5, "vibrational_free_energy_meV_per_atom": {"50 K": 69, "100 K": 67, "200 K": 58, "298 K": 41, "600 K": -45, "1000 K": -213}, "vibrational_entropy_J_per_K_mol_atoms": {"50 K": 1.6, "100 K": 5.3, "200 K": 12.9, "298 K": 19.5, "600 K": 34.2, "1000 K": 46.3}, "isochoric_heat_capacity_J_per_K_mol_atoms": {"50 K": 3.3, "100 K": 7.8, "200 K": 14.5, "298 K": 18.5, "600 K": 22.9, "1000 K": 24.2}, "isochoric_specific_heat_at_298_K_J_per_g_K": 0.388, "mean_on_site_force_constant_N_per_m": {"Sr": 97, "Sn": 450, "Te": 748, "O": 232}, "rms_displacement_along_one_axis_at_298_K_Å": {"Sr": 0.087, "Sn": 0.071, "Te": 0.067, "O": 0.09}, "rms_displacement_along_one_axis_at_0_K_Å": {"Sr": 0.041, "Sn": 0.032, "Te": 0.03, "O": 0.056}, "rms_displacement_by_axis_at_298_K_Å": {"Sr": {"c": 0.077, "perpendicular to c": 0.092}, "Sn": {"c": 0.085, "perpendicular to c": 0.063}, "Te": {"c": 0.078, "perpendicular to c": 0.061}, "O": {"c": 0.095, "perpendicular to c": 0.087}}}, "structure": {"cell": {"a": 5.319, "c": 5.368}, "sites": [["Sr", "1a", 0, 0, 0], ["Sn", "1d", "1/3", "2/3", 0.5], ["Te", "1f", "2/3", "1/3", 0.5], ["O", "6l", 0.3847, 0.0186, 0.705]], "relaxed_in": "r²SCAN", "starting_structure": "a calculated one, made by putting other elements into a structure from the Materials Project or the Crystallography Open Database and relaxing it with the learned potential PET-OMat"}, "ground_state": {"method": "r²SCAN", "program": "dft", "energy_above_hull_meV_per_atom": 0, "magnetic_order": "none"}, "notes_on_the_results": {"notes": ["The zone's boundary is listed only where a wave doubles the cell. The softest mode there has 43% of its kinetic energy on Sr, 25% on Sn, 18% on Te and 15% on O, and moves the atoms mostly perpendicular to c. Sr moves furthest."]}, "run_times": {"this_property": ["r²SCAN single point, 13 runs (9 atoms, 192 k-points): 18 to 28 s each on 4 vCPUs (AMD EPYC), summing to 4.7 min.", "r²SCAN single point, 34 runs (18 atoms, 96 k-points): 13 to 18 s each on 16 vCPUs (AMD EPYC), summing to 8.4 min.", "r²SCAN DFPT permittivity and Born charges with their ground state (9 atoms, 81 k-points, further k-points of its own for the field's response): 18 s on 4 vCPUs (AMD EPYC 9R45).", "phonopy, phonon spectrum and thermal properties from given force constants (9 atoms): 4 s on 4 vCPUs (AMD EPYC).", "phonopy, phonon density of states from given force constants (9 atoms): 2 s on 4 vCPUs (AMD EPYC).", "phonopy, phonon dispersion from given force constants (9 atoms): 2 s on 4 vCPUs (AMD EPYC).", "Together these used 2.6 vCPU-hours."]}}